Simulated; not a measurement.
{"formula": "CeAu2In", "space_group": "Fm-3m", "property": "phonon-limited electrical resistivity", "method": {"name": "An attempt at harmonic phonons and their coupling to the electrons by linear response in r²SCAN, without spin–orbit coupling, and then at the Boltzmann equation, whose result our own script scales to the converged plasma energy", "program": "dft", "known_error": "In our tests it gave 0.35 to 1.6 times the measured resistivities of 37 compounds, and typically 0.85 times, but no crystal in those tests has f electrons among its bands."}, "notes": ["The remaining notes are on the crystal's structure and ground state.", "r²SCAN leaves the 4f electron of trivalent Ce at the Fermi level, which can make an insulator a metal. A partly filled 4f shell has several states in r²SCAN, and a calculation can end in one that is up to 0.1 eV per atom above the lowest.", "r²SCAN can give a metal moments that are too large, or that the real one lacks, and can choose the wrong order."], "caution": "Some of these results are doubtful; see the notes after them.", "structure": {"cell": {"a": 7.119}, "sites": [["Ce", "4a", 0, 0, 0], ["Au", "8c", 0.25, 0.25, 0.25], ["In", "4b", 0.5, 0.5, 0.5]], "relaxed_in": "r²SCAN", "starting_structure": "a measured one from the Crystallography Open Database"}, "values": {"resistivity_300K_microohm_cm": null}, "ground_state": {"method": "r²SCAN", "program": "dft", "energy_above_hull_meV_per_atom": 1, "magnetic_order": "antiferromagnetic", "kind_of_order_is_decided_in_this_method": false}, "notes_on_the_results": {"notes": ["No value is given. The ground state has moments, which a run in PBEsol didn't keep, and this calculation is of the crystal without them.", "Its Fermi surface has features that are too fine for the mesh. There were 4 runs, in which the phonons' mesh, the k-points and the Fermi surface's mesh stood for supercells of the following widths. At 12, 37 and 98 Å, the Fermi surface wasn't well resolved, and λ was 0.92. At 12, 37 and 147 Å, the Fermi surface wasn't well resolved, and λ was 0.89. At 12, 37 and 196 Å, the Fermi surface wasn't well resolved, and λ was 0.88. At 12, 37 and 269 Å, the same happened. No larger mesh was tried, by our limits on a calculation's memory and time. The run for the linear response has 3.7 times as many states at the Fermi level as the ground state's, so its coupling could be that of another state. Relaxed again, its volume is 2.2% smaller. The run's numbers follow all the same. They may be far off.", "The DFT code relaxed the crystal again in r²SCAN, where its volume is 2.2% smaller. Linear response gave its harmonic phonons and their coupling to the electrons, on a mesh that stands for a supercell 12 Å wide. The electrons' smearing of 0.4 eV, with which the phonons were calculated, can hide a weak charge-density wave. For the sums over the Fermi surface, the phonons and their coupling were interpolated onto a much denser mesh.", "By the Boltzmann equation, phonons give a perfect crystal 65.6 μΩ cm at 300 K.", "Carriers, in r²SCAN: a plasma energy of 3.46 eV, 2.17 states per eV per atom at the Fermi level, and a root mean square speed of 0.22 × 10⁶ m/s. The density of states is averaged over much less than 0.1 eV, and a mean over that range differs from it.", "Scattering: λ = 0.88, and λ_tr = 1.19 with each collision counted by how much it turns the current. Half of λ_tr comes from phonons under 3.8 meV. Phonons this soft may be real, or too soft. In our test, r²SCAN gave Cd such phonons, and two to three times its measured resistivity. The lifetime, by Drude's formula, is 6.23 fs.", "In μΩ cm, the resistivity is 1207 λ_tr over the square of the plasma energy in eV, times 0.99 for how fully 300 K excites the phonons, and times 0.55 for the rest: the current favours the states that scatter least, and the bands change within kT of the Fermi level. With only the temperature and the phonons' excitation changed, as in Ziman's formula, it rises by 0.337% per K at 300 K, and falls to 15.7 μΩ cm at 77 K, where that formula errs high. Half of the resistivity at 77 K comes from phonons under 3.6 meV.", "The mean free path, weighted by the current, is 2.30 nm. That is so short that a real crystal's resistivity would begin to saturate, below this value. A square wire 8 nm wide along an edge of the cubic cell would have 79.3 μΩ cm, if its walls scatter every electron diffusely. Wires in other directions may differ: in our two tests on cubic metals, they gave up to 7% more in NiAl, and about twice as much in ReO₃.", "By Drude's formula, the resistivity is scaled from the plasma energy on the Fermi surface's mesh to the converged one. The mean free path isn't scaled, and its change with the mesh isn't given. With an eighth of the points on the mesh for the Fermi surface, the resistivity comes out within 1%, and the wire's differs by under 1%. The density of states on the mesh for the Fermi surface is 18% above the converged one, so λ is probably about as much too high. The figure that is given for the states at the Fermi level is the converged one, and not the mesh's. These numbers are from the run at 12, 37 and 269 Å. At q = (0.5, 0.5, 0.5) in the reciprocal axes of the cell that is given, where a distortion would double the primitive cell, the phonons are merely interpolated, so an instability there could be missed. Correcting the interpolated phonons on a finer mesh of k-points moves λ by an estimated 23%, so it is rougher than usual.", "r²SCAN treats the f electrons of Ce as ordinary band electrons, which is wrong where they are nearly localised. Their repulsion, which is left out, makes them heavier and scatters the carriers, so the real resistivity may be several times higher. Spin–orbit coupling is left out, which may matter with Ce and Au.", "The remaining notes are on the crystal's structure and ground state.", "One compound that might be among its lowest competing phases, Ce₂Au₃In₅ (space group Pnma, with 80 atoms in its primitive cell), went uncalculated, so the energy above the hull may be too low.", "The magnetic order is undecided, since the lowest states are too close to rank with confidence."]}, "run_times": {"this_property": ["r²SCAN single point (4 atoms, 5×5×5 k-mesh): 8 s on 4 vCPUs (Intel Xeon).", "r²SCAN relaxation, 2 runs (4 atoms): 14 s (432 k-points, 5 steps) and 20 s (13×13×13 k-mesh, 2 steps) on 4 vCPUs (Intel Xeon).", "r²SCAN DFPT electron–phonon coupling with its ground state, Boltzmann resistivity and Eliashberg equations, 2 runs (4 atoms, 432 k-points, 16-point q-mesh): 7.4 min (8,192-point fine k- and q-mesh) and 11 min (27,648-point fine k- and q-mesh) on 16 vCPUs (AMD EPYC).", "r²SCAN DFPT electron–phonon coupling with its ground state, Boltzmann resistivity and Eliashberg equations, 2 runs (4 atoms, 432 k-points, 16-point q-mesh): 12 min (65,536-point fine k- and q-mesh) and 61 min (170,368-point fine k- and q-mesh) on 60 vCPUs (Intel Xeon).", "Together these used 77 vCPU-hours."]}}